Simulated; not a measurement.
{"formula": "Hf5Ru6Sn", "space_group": "Immm", "property": "optical response and colour of a metal", "method": {"name": "r²SCAN", "program": "dft", "known_error": "In our tests on 21 metals, its reflectance near 633 nm missed the measured one by 4 percentage points in the median, but by 19 to 28 in copper, TiN and AuAl₂, and in an earlier test by 38 in VN."}, "notes": ["The spectrum is that of independent particles, without local fields or spin–orbit coupling. The free electrons' damping isn't calculated, but taken as 0.1 eV. The transitions between bands are smeared by 0.1 eV, and their lifetimes, which would smooth peaks and dips, are left out.", "A reflectance is a flat surface's at normal incidence, and the colour is that of its mirror reflection in daylight. They and ε are means over polarisations. The film is free-standing and has that mean ε, and the sunlight is AM1.5G. The sphere is far smaller than the wavelength, and a value for a range is a mean over photon energy. The dip is the lowest clear local minimum from 390 to 750 nm, and its place is only rough."], "caution": "Some of these results are doubtful; see the notes after them.", "values": {"unscreened_plasma_energy_of_free_electrons_eV": null, "polarisation_of_plasmon_and_onset": "none, as they are those of the mean ε", "lowest_plasmon_eV": null, "interband_onset_eV": null, "reflectance_percent": {"450 nm": 47, "550 nm": 49, "633 nm": 49, "650 nm": 50}, "permittivity_at_633_nm": {"ε1": 12, "ε2": 20}, "dip_in_reflectance": {"wavelength_nm": 460, "reflectance_percent": 46}, "interband_ε2": {"0.5 eV": 21, "0.75 eV": 22, "1 eV": 24, "1.25 eV": 31, "1.5 eV": 30, "2 eV": 20, "3 eV": 19, "5 eV": 15}, "colour_CIELAB": {"L*": 75, "a*": 0, "b*": 2, "C*": 2}, "sunlight_absorbed_by_an_opaque_piece_percent": 48, "daylight_through_a_10_nm_film_percent": 21, "width_of_hyperbolic_range_eV": 0.0, "absorption_of_a_small_sphere_in_water_um2_per_um3": {"400 to 700 nm": 8.9, "700 to 1350 nm": 3.2}, "mean_interband_ε2_from_800_to_2500_nm": 26}, "structure": {"cell": {"a": 4.555, "b": 6.453, "c": 13.689}, "sites": [["Hf", "2a", 0, 0, 0], ["Hf", "4i", 0, 0, 0.3371], ["Hf", "4j", 0.5, 0, 0.168], ["Ru", "4h", 0, 0.2555, 0.5], ["Ru", "8l", 0, 0.2476, 0.1682], ["Sn", "2d", 0.5, 0, 0.5]], "relaxed_in": "r²SCAN", "starting_structure": "a guess, made by putting other elements into another crystal's structure, and relaxing or resizing it with learned potentials"}, "ground_state": {"method": "r²SCAN", "program": "dft", "energy_above_hull_meV_per_atom": 4, "magnetic_order": "none"}, "notes_on_the_results": {"notes": ["In this method it is a semimetal, whose few free carriers depend on how the Fermi level is smeared. Their plasma energy comes out about 1.4 eV (1.5 along a, 1.1 along b and 1.4 along c), which is too rough to count as a value, and the plasmon gets none either.", "Up to 8 eV, the mean ε₂ of the transitions between bands has local peaks of 32 at 1.4 eV and 21 at 3.8 eV. It is already over 1 at 0.3 eV, the lowest energy that is looked at, so no onset is given.", "At 633 nm, depending on the polarisation, it reflects 50% along a, 47% along b and 50% along c, a contrast of 3 points.", "The absorption of a small sphere of it in water has no strong, clear peak between 0.5 and 5 eV, but rises to 35 μm² per μm³ by 5 eV. The sphere's plasmon needs ε₁ near −3.5 and a small ε₂.", "From 4.40 eV to 4.93 eV, ε₁ is negative for one polarisation and positive for another. But to count as hyperbolic it has to be larger in size than ε₂ in both, and no such range is 0.05 eV wide. Within that stretch it comes nearest at 4.54 eV, where ε is −1.2 + 17i along a, 1.2 + 17i along b and −0.74 + 18i along c."]}, "run_times": {"this_property": ["r²SCAN single point with independent-particle optics (12 atoms, 320 k-points, 160-point k-mesh for the optics, 236 bands, k·p interpolation between the k-points): 4.7 min on 4 vCPUs (Intel Xeon)."]}}